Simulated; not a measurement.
{"formula": "Ca2NiIrN2", "space_group": "P4_2/mnm", "property": "Mössbauer parameters", "of": {"nucleus": "193Ir"}, "method": {"name": "r²SCAN", "program": "dft", "known_error": "These runs use's own PAW data, which differ from the ground state's."}, "notes": ["Spin–orbit coupling is left out, which can move the gradients at and beside Ir. In our tests it moved some heavy elements' by next to nothing, and Bi's in Bi₂Se₃ by over half."], "structure": {"cell": {"a": 5.11, "c": 7.164}, "sites": [["Ca", "4d", 0, 0.5, 0.25], ["Ni", "2a", 0, 0, 0], ["Ir", "2b", 0, 0, 0.5], ["N", "4f", 0.2416, 0.2416, 0]], "relaxed_in": "r²SCAN", "starting_structure": "a calculated one, made by putting other elements into a structure from the Materials Project or the Crystallography Open Database and relaxing it with the learned potential PET-OMat"}, "values": {"sites": {"Ir": {"isomer_shift_mm_per_s": 2.02, "quadrupole_splitting_mm_per_s": -8.88, "Vzz_1e21_V_per_m2": -57.6, "asymmetry": 0.02, "Vzz_axis": "at right angles to c (towards a neighbouring N)"}}}, "ground_state": {"method": "r²SCAN", "program": "dft", "energy_above_hull_meV_per_atom": 0, "magnetic_order": "none"}, "notes_on_the_results": {"notes": ["The parameters are for atoms at rest. Velocities are for the γ ray of 73 keV. The splitting has the sign of eQVzz, for the ground level's tabulated quadrupole moment Q of +751 mb (Stone, IAEA, INDC(NDS)-0833, 2021).", "By Löwdin's projections in the DFT code, Ir's d orbitals hold 7.76 electrons, and dxy + dx²−y² − (dxz + dyz)/2 − dz² is +1.04, with z along the axis of Vzz. These counts move charge from anions to cations, so they compare only between sites with like neighbours, and to about 0.03 electron. A positive imbalance makes Vzz more positive, but uneven p orbitals, which aren't counted, often outweigh it.", "The isomer shift is against Ir metal, from the density at the nucleus by a straight line that is fitted to the measured shifts of 7 sites. So few sites make the known error itself unsure, and five of them are complex ions, which we calculated in salts of our own choice."]}, "run_times": {"this_property": ["r²SCAN single point with electric field gradients (12 atoms, 972 k-points): 24 s on 4 vCPUs (Intel Xeon).", "r²SCAN single point with electric field gradients on a coarser k-mesh as a check (12 atoms, 490 k-points): 19 s on 4 vCPUs (Intel Xeon).", "r²SCAN single point (12 atoms, 490 k-points): 33 s on 4 vCPUs (AMD EPYC).", "Together these used 5.1 vCPU-minutes."]}}